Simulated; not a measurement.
{"formula": "Y4Cu3Ag", "space_group": "Pmmm", "property": "plasma frequency and Fermi velocity", "method": {"name": "r²SCAN", "program": "The DFT code and BoltzTraP2 26.3.1", "known_error": "In our tests on 28 metals, its plasma frequencies missed the measured ones by 13% in the median and were mostly too high, most of all in the magnets Fe and FeSn, at 1.7 and 2.6 times the measured."}, "notes": ["BoltzTraP2 interpolated the bands from 532 irreducible k-points. The sums over the Fermi surface are at 300 K, without spin–orbit coupling. The plasma frequency is Drude's, unscreened. All electrons are taken to have one mean free path λ, which isn't calculated. Correlations that make electrons heavier are left out."], "structure": {"cell": {"a": 3.507, "b": 4.967, "c": 9.903}, "sites": [["Y", "1a", 0, 0, 0], ["Y", "1c", 0, 0, 0.5], ["Y", "2r", 0, 0.5, 0.2409], ["Cu", "1f", 0.5, 0.5, 0], ["Cu", "2s", 0.5, 0, 0.2494], ["Ag", "1h", 0.5, 0.5, 0.5]], "relaxed_in": "r²SCAN", "starting_structure": "a calculated one from the Alexandria database"}, "values": {"plasma_frequency_eV": 4.98, "rms_fermi_velocity_1e5_m_per_s": 6.16, "resistivity_times_mean_free_path_1e-16_ohm_m2": 12.5, "lowest_plasma_frequency_eV": 4.86, "highest_plasma_frequency_eV": 5.06, "resistivity_times_mean_free_path_along_best_axis_1e-16_ohm_m2": 11.8, "resistivity_times_mean_free_path_along_worst_axis_1e-16_ohm_m2": 13.4}, "ground_state": {"method": "r²SCAN", "program": "dft", "energy_above_hull_meV_per_atom": 25, "magnetic_order": "none"}, "notes_on_the_results": {"notes": ["The plasma frequency is 5.06 eV along a, 5.00 along b and 4.86 along c, with a root mean square of 4.98. On their own k-mesh, these sums have 0.54 states per eV and atom at the Fermi level.", "The resistivity times λ is 11.8 × 10⁻¹⁶ Ω m² along a, 12.4 along b and 13.4 along c, with a harmonic mean of 12.5."]}, "run_times": {"this_property": ["r²SCAN single point with band energies (8 atoms, 252 k-points, bands at 88 k-points): 22 s on 4 vCPUs (AMD EPYC).", "r²SCAN single point with band energies, 4 runs (8 atoms, 252 k-points): from 11 s (bands at 216 k-points) to 16 s (bands at 532 k-points) on 16 vCPUs (AMD EPYC), summing to 53 s.", "BoltzTraP2, band interpolation and Boltzmann transport, 3 runs (8 atoms, 8 bands): from 7 s (88 irreducible k-points) to 9 s (532 irreducible k-points) on 4 vCPUs (AMD EPYC), summing to 24 s.", "Together these used 17 vCPU-minutes."]}}